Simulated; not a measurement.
{"formula": "TiTe2", "space_group": "P-3m1", "property": "relaxed structure and ground state", "method": {"name": "PBE+D3", "program": "dft", "in_general": "The crystal is relaxed with density functional theory in a plane-wave PAW code, using PBE+D3, with spin. That is PBE, a GGA functional, with the D3(BJ) correction for dispersion forces. DFT starts from a learned potential's guess (PET-MAD or PET-OMat) where that lies near the starting structure, and from the starting structure too where the guess goes far. A few collinear magnetic orders are tried wherever a moment survives, and the relaxation keeps the starting symmetry unless such an order lowers it. All this is at 0 K, for perfectly ordered crystals, without zero-point energy, spin–orbit coupling or a Hubbard U."}, "structure": {"cell": {"a": 3.697, "c": 6.384}, "sites": [["Ti", "1a", 0, 0, 0], ["Te", "2d", "1/3", "2/3", 0.2711]], "relaxed_in": "PBE+D3", "starting_structure": "a measured one from the Crystallography Open Database", "before_relaxation": {"space_group": "P-3m1", "cell": {"a": 3.777, "c": 6.498}, "sites": [["Ti", "1a", 0, 0, 0], ["Te", "2d", "1/3", "2/3", 0.2628]]}}, "values": {"volume_Å3_per_atom": 25.18, "density_g_per_cm3": 6.66, "formation_energy_eV_per_atom": -0.696, "band_gap_eV": 0.0, "magnetic_order": "none"}, "measured": ["Measured at an unlisted temperature: a = 3.777 Å and c = 6.498 Å (Arnaud and Chevreton, Journal of Solid State Chemistry, 1981; COD 1008063). The relaxed volume is 5.9% smaller. In the measured cell, the relaxed fractional coordinates put every atom within 0.06 Å of its measured place."], "notes_on_the_results": {"notes": ["Relaxed TiTe₂: space group P-3m1, 3 atoms in the primitive cell, 25.18 Å³ per atom, 6.66 g/cm³", "Neighbours: Ti has 6 Te at 2.75 Å [TiTe₆ octahedron, angles 85 to 95°]. Te has 3 Ti at 2.75 Å. The shortest Ti–Ti distance is 3.70 Å.", "The strongest bonds, judged by their lengths, form layers, and the shortest contact between those is Te–Te at 3.62 Å.", "Formation energy: −0.696 eV per atom, from ω-Ti (space group P6/mmm; PBE+D3 puts this form 15 meV per atom lower than hcp Ti) and trigonal Te (space group P3_121).", "Magnetism: no moments. No lower state came from starting with parallel or opposed spins.", "Band gap (PBE+D3): none, so it is a metal. The density of states at the Fermi level, averaged over about 0.1 eV, is 0.50 per eV per atom."]}, "run_times": {"this_calculation": ["PBE+D3 single point, 9 runs: from 5 s (3 atoms, 144 k-points, spin-polarised) to 13 s (6 atoms, 288 k-points, spin-polarised, light settings) on 4 vCPUs, summing to 76 s.", "PBE+D3 relaxation, 2 runs (3 atoms, 576 k-points): 6 s (2 steps) and 14 s (7 steps) on 4 vCPUs.", "PBE+D3 relaxation (3 atoms, 3,564 k-points, 5 steps): 9 s on 16 vCPUs (AMD EPYC).", "PBE+D3 single point with band energies (3 atoms, 648 k-points, bands at 333 k-points): 18 s on 4 vCPUs (AMD EPYC).", "s-dftd3, D3 dispersion energies at several volumes (3 atoms): 2 s on 4 vCPUs (AMD EPYC).", "Together these used 10 vCPU-minutes."]}}